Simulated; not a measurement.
{"formula": "AlF3", "space_group": "R-3c", "property": "point defect", "of": {"defect": "Ga on Al's site"}, "method": {"name": "r²SCAN supercell at one k-point, searched from several starting structures in PBEsol, corrected for its size, and set against HSE06's band edges", "program": "VASP 6.6.1, with our DFT code for the band edges and the permittivity, and pydefect 0.10.1 for the correction", "known_error": "This sort of defect wasn't checked systematically, but donors' levels deeper than 0.1 eV were 0.4 eV from measured ones on average, and anion vacancies' 0.6 eV; formation energies were 0.5 eV off for Schottky and Frenkel pairs, nearly all in halides, and a like calculation of neutral oxygen vacancies was 0.8 eV off."}, "notes": ["Charges from +2 to −2 were calculated, in a supercell of 64 atoms whose images lie 9.8 Å apart. There, at one mean-value k-point, away from Γ, VASP relaxed 16 defect structures with PBEsol, and then, with r²SCAN, the best at each charge that the defect held. A relaxation stops, often at its first step in the second functional, once it is predicted to gain under 4 meV more in the first or 8 meV in the second, and that gain is counted. One that runs out of steps may have up to 50 meV left. The size correction (after Kumagai and Oba) uses a static permittivity of 4.7 to 4.9 by axis.", "An electron that might trap itself beside it wasn't sought. Only the nearest neighbours are listed, so longer bonds may be left out.", "The remaining notes are on the crystal's structure and ground state.", "The gap of a halide in r²SCAN is typically 25 to 35% too narrow, by our tests."], "caution": "Some of these results are doubtful; see the notes after them.", "values": {"stable_charges": null, "transition_levels": null, "formation_energy_with_fermi_level_at_valence_band_top_eV": null, "formation_energy_with_fermi_level_in_mid_gap_eV": null}, "structure": {"cell": {"a": 4.884, "c": 12.482}, "sites": [["Al", "6b", 0, 0, 0], ["F", "18e", 0.4136, 0, 0.25]], "relaxed_in": "r²SCAN", "starting_structure": "a measured one from the Crystallography Open Database"}, "ground_state": {"method": "r²SCAN", "program": "our DFT code", "energy_above_hull_meV_per_atom": 0, "magnetic_order": "none"}, "notes_on_the_results": {"notes": ["The band edges are HSE06's, by our DFT code, 10.5 eV apart. Aligned by the mean electrostatic potential, HSE06's valence-band top lies 1.17 eV below r²SCAN's, and its conduction-band bottom 0.26 eV above r²SCAN's, whose gap is 9.08 eV with the supercell's settings. Unless it is said below, a deep level stays put while those edges move, so its depth changes by that edge's shift.", "The defect's levels aren't settled, since at a charge of +2 a run didn't finish or didn't settle.", "The study goes on without counting those runs of the defect, so none of the numbers below is settled. That leaves no calculated state at a charge of +2, though one there may be stable. It may lie far lower, so any formation energy below may be far too high, and any charge beyond those that were calculated is a guess. As the Fermi level rises through the gap, the defect's charge goes from +1 to 0, then −2. (+1/0) lies 1.65 eV above the valence-band top and 8.86 eV below the conduction-band bottom: its hole traps itself on a single F (one with 1 Al and 1 Ga neighbours). That comes from the closed shell's own orbital, counted from the band edge, which avoids the self-interaction that spreads such a carrier. This level moves with that edge, so HSE06's shift is no part of its depth. This study doesn't try the perfect crystal, which may trap a hole as deeply by itself. (0/−2) lies 9.81 eV above the valence-band top and 0.70 eV below the conduction-band bottom. It takes more than one electron at once, but there the charge −1 lies 0.00 eV higher, so near that a negative U isn't shown.", "At a charge of 0, it has 6 F at 1.88 Å, where Al had 6 F at 1.80 Å. At a charge of −2, it has 6 F at 2.27 to 2.29 Å, where Al had 6 F at 1.80 Å, and lies 0.4 Å off the site, and 3 F atoms have moved 0.8 Å away from the defect's site. At a charge of +1 the defect has the trapped hole. 90% of its orbital is on one F. The F's bond to Al, of 1.80 Å, lengthens by 0.26 Å, and its bond to Ga, of 1.88 Å, lengthens by 0.36 Å. The angle between those two bonds closes from 147° to 137°.", "Formation energy, not settled: 0.27 eV with the Fermi level in mid-gap (−1.38 eV at the valence-band top and −1.13 eV at the conduction-band bottom), under the conditions of growth that favour the defect most, with chemical potentials, counted from the elements at 0 K, of 0.00 eV for Ga and −3.87 eV for Al, in equilibrium with solid GaF₃ from the Materials Project. Where the energy is below zero, the defect would form until it had moved the Fermi level.", "At a charge of +1 the defect can capture an electron from the conduction-band bottom, which frees 8.86 eV. Its luminescence isn't settled, since its levels aren't, so these numbers are only for information. The atoms then move, by 3.3 amu^½ Å in mass-weighted distance, and give 2.39 eV to phonons, so the emission peaks at 6.47 eV. Of that relaxation, 0.66 eV is the correction for the cell's size, mostly for the ions' polarisation beyond it. The motion and its forces are only those within the cell. By the forces that set off that motion, the phonons' mean energy is 51 meV, and so the Huang–Rhys factor is 47. That makes the band 0.82 eV wide at half its height in the cold, and 0.94 eV at 300 K. The two states' parabolas cross 4.4 eV up, which is the classical barrier to capture without light. Any error in HSE06's gap passes into these energies.", "At a charge of +2 at least one starting structure didn't settle, or rearranged the whole cell, and is left out."]}, "run_times": {"this_property": ["Our DFT code, r²SCAN single point (8 atoms, 5×5×5 k-mesh): 4 s on 4 vCPUs (AMD EPYC).", "Our DFT code, HSE06 single point with band energies (8 atoms, 4×4×4 k-mesh, bands at 1 k-point): 8 s on 16 vCPUs (AMD EPYC).", "Our DFT code, r²SCAN single point with band energies (8 atoms, 6×6×6 k-mesh, bands at 4 k-points): 4 s on 4 vCPUs (AMD EPYC).", "Our DFT code, r²SCAN DFPT Γ-point phonons, permittivity and Born charges with their ground state (8 atoms, 5×5×5 k-mesh, 5×5×5 k-mesh for the density and further k-points of its own for the field's response): 8 s on 16 vCPUs (AMD EPYC).", "pydefect, finite-size charge corrections, 19 runs: 2 to 3 s each on 4 vCPUs, summing to 41 s.", "Its runs, timed or not, include those on the perfect crystal, and any on an element, but not those behind its hull of competing phases."]}}